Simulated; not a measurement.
{"property": "charge levels of a point defect", "host": "wurtzite GaN", "formula": "GaN", "space_group": "P6_3mc", "defect": "Si on a site of Ga", "symbol": "Si_Ga", "method": "The defects' values and the gaps are calculated by DFT, and not measured. The main ones are the hybrid HSE06's, with r²SCAN's beside them where those were obtained. The program is the DFT code, a plane-wave PAW code, at 420 eV, with one mean-value k-point in each supercell. In every functional the cell is held at r²SCAN's lattice, and the host's sites and the distances between them are r²SCAN's. At each charge r²SCAN relaxed many starts in the small cell (sites, bonds made or broken, spins and random moves), and the best of those in the main cell. HSE06 then relaxed the best few at the charges that might be stable, with further starts where a carrier might settle on one atom. Charged cells have Kumagai and Oba's correction (Phys. Rev. B 89, 195205), by our own code, with the static permittivity. Band edges are the perfect crystal's in the same functional, a hybrid's from a coarse mesh plus r²SCAN's change to a fine one, and they aren't shifted to the measured gap. As a check of the size, r²SCAN's lowest structures were relaxed again in the large cell. There is no spin–orbit coupling, dispersion term or vibrational energy. Each run's spin is collinear and fixed. Open shells with no net spin were tried only on dangling bonds in a covalent crystal, or where some moments had turned over by themselves. Holes on separate anions were mostly tried only with parallel spins, so their net spin is undecided.", "known_error": "Against 60 measured levels of pairs, most of them in Si and none a deep one in an oxide, this method's HSE06 missed by 0.09 eV on average and by at most 0.42, so close levels or spins may be in the wrong order, and 14 of the 60 came out metastable or at or beyond a band's edge. Against 18 measured binding energies HSE06 missed by 0.21 eV on average and by at most 0.74, nearly always binding too strongly. Other functionals' values weren't checked against measurements. Levels in wide-gap oxides and nitrides are probably less sure, since they move with the share of exact exchange. The large cell moved about 95% of r²SCAN's levels and bindings by 0.09 eV or less, though it tends to move a layered host's further. Searching 61 defects again, with three times the random moves, found a lower state in HSE06 for 5 of them, by 0.2 to 0.5 eV, and at 7 of 183 stable charges.", "definitions": "Each charge has the lowest sites, shape and spin that were found for it, so a level may join states on unlike sites. Levels are thermodynamic. Stable charges, structures and unlabelled values are HSE06's. A level at or just beyond an edge is of a localised state, and may lie inside the real gap, above all where HSE06's is too narrow. Another functional's values are for the same charges, from its own valence band, and may lie outside its own gap. They're left out where no such state was obtained in it, or its lowest isn't counted. A state isn't counted if a carrier has over 30% of its weight spread on the far half of the atoms, so shallow, hydrogen-like levels are missing, and such a donor or acceptor shows as charged across the gap. Nor is one in which the host breaks down at an extreme charge, by joining its anions with more holes than the parts bring or by further atoms leaving their sites, though most that have a milder charge's shape do count, as do most pairs with v_O at +2. Such states weren't searched in full. A state's energy is its cell's less the perfect cell's, with its electrons exchanged at the valence band's top and no reservoir for its atoms. Its nearest atoms are in Å from its middle. An atom's moment is the spin in its share of the cell, which can be a neighbour's dangling bond's. A small v is a vacancy.", "notes_with_values_in_HSE06_unless_they_name_another_method": [], "band_gap_eV": {"HSE06": 3.2, "r2SCAN": 2.35}, "stable_charges_in_HSE06": [1], "charge_transition_levels": [], "states": [{"method": "HSE06", "charge": 1, "stable_for_fermi_levels_eV": [0.0, 3.2], "net_spin_μB": 0, "structure": "One Si lies on a 4-fold site of Ga, with 4 N at 1.78 to 1.79 Å.", "energy_eV": {"HSE06": 3143.769}, "of_which_Kumagai_Oba_correction_eV": 0.138, "nearest_atoms": ["Si 0.00 0.00 0.00", "N -1.46 0.84 -0.59", "N 1.45 0.84 -0.59", "N 0.00 -1.68 -0.59", "N 0.00 0.00 1.79"]}], "search": {"charges_tried": [-1, 0, 1, 2, 3], "r2SCAN_relaxations_in_the_small_cell": 247, "r2SCAN_relaxations_in_the_main_cell": 5, "HSE06_relaxations": 1}, "host_crystal": {"lattice": "relaxed in r²SCAN", "primitive_cell_Å": ["3.1830 0.0000 0.0000", "-1.5915 2.7566 0.0000", "0.0000 0.0000 5.1833"], "atoms_Å": ["Ga 0.0000 1.8377 0.0001", "Ga 1.5915 0.9189 2.5917", "N 0.0000 1.8377 1.9530", "N 1.5915 0.9189 4.5447"], "static_permittivity_in_r2SCAN_xx_yy_zz": [9.6, 9.6, 10.6], "supercells": {"small": {"atoms": 72, "nearest_image_Å": 9.9}, "main": {"atoms": 156, "nearest_image_Å": 12.6, "matrix": [[3, -1, 1], [-2, -3, 2], [1, -2, -2]], "k_point": [0.23, 0.27, 0.25]}, "large": {"atoms": 312, "nearest_image_Å": 16.4}}}, "run_times": ["search of many r²SCAN relaxations, four at a time, in the small cell, 5 runs (72 atoms): 369 to 817 s each on 16 vCPUs (AMD EPYC).", "r²SCAN relaxation, in the main cell, 6 runs: 49 to 125 s each on 8 vCPUs (AMD EPYC).", "HSE06 band edges, in the primitive cell (4 atoms): 11 s on 32 vCPUs (AMD EPYC).", "r²SCAN band edges, in the primitive cell, 2 runs (4 atoms): 6 to 9 s each on 32 vCPUs (AMD EPYC).", "HSE06 relaxation, in the main cell, 2 runs: 6 s each on one H100.", "r²SCAN relaxation, in the large cell: 58 s on 32 vCPUs (AMD EPYC).", "r²SCAN relaxation, in the large cell: 5 s on one H100."]}